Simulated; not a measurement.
{"formula": "YZr3Al8", "space_group": "P3m1", "property": "plasma frequency and Fermi velocity", "method": {"name": "r²SCAN", "program": "The DFT code and BoltzTraP2 26.3.1", "known_error": "In our tests on 28 metals, its plasma frequencies missed the measured ones by 13% in the median and were mostly too high, most of all in the magnets Fe and FeSn, at 1.7 and 2.6 times the measured."}, "notes": ["BoltzTraP2 interpolated the bands from 806 irreducible k-points. The sums over the Fermi surface are at 300 K, without spin–orbit coupling. The plasma frequency is Drude's, unscreened. All electrons are taken to have one mean free path λ, which isn't calculated. Correlations that make electrons heavier are left out."], "structure": {"cell": {"a": 5.33, "c": 8.876}, "sites": [["Y", "1a", 0, 0, 0], ["Zr", "1a", 0, 0, 0.3714], ["Zr", "1b", "1/3", "2/3", 0.5001], ["Zr", "1b", "1/3", "2/3", 0.8615], ["Al", "1c", "2/3", "1/3", 0.4359], ["Al", "1c", "2/3", "1/3", 0.9333], ["Al", "3d", 0.4962, 0.5038, 0.1907], ["Al", "3d", 0.8369, 0.1631, 0.6801]], "relaxed_in": "r²SCAN", "starting_structure": "a calculated one from the Alexandria database"}, "values": {"plasma_frequency_eV": 2.45, "rms_fermi_velocity_1e5_m_per_s": 3.21, "resistivity_times_mean_free_path_1e-16_ohm_m2": 28.2, "lowest_plasma_frequency_eV": 2.41, "highest_plasma_frequency_eV": 2.47, "resistivity_times_mean_free_path_along_best_axis_1e-16_ohm_m2": 26.9, "resistivity_times_mean_free_path_along_worst_axis_1e-16_ohm_m2": 31.2}, "ground_state": {"method": "r²SCAN", "program": "dft", "energy_above_hull_meV_per_atom": 24, "magnetic_order": "none"}, "notes_on_the_results": {"notes": ["The plasma frequency is 2.47 eV in the ab plane and 2.41 along c, with a root mean square of 2.45. On their own k-mesh, these sums have 0.40 states per eV and atom at the Fermi level.", "The resistivity times λ is 26.9 × 10⁻¹⁶ Ω m² in the ab plane and 31.2 along c, with a harmonic mean of 28.2."]}, "run_times": {"this_property": ["r²SCAN single point with band energies, 7 runs (12 atoms, 243 k-points): from 7 s (bands at 54 k-points) to 27 s (bands at 806 k-points) on 16 vCPUs (AMD EPYC), summing to 1.7 min.", "BoltzTraP2, band interpolation and Boltzmann transport, 4 runs (12 atoms, 5 bands): from 3 s (54 irreducible k-points) to 6 s (806 irreducible k-points) on 4 vCPUs (AMD EPYC), summing to 15 s.", "Together these used 28 vCPU-minutes."]}}